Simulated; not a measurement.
{"formula": "Cs2CuAl3F12", "space_group": "R-3m", "property": "band gap", "method": {"name": "HSE06, without phonons or spin–orbit coupling, but for the values that name the coupling", "program": "dft", "known_error": "In our tests on 80 compounds of Cu or Ag, HSE06 missed the measured gap by 0.35 eV on average, and was usually too narrow."}, "notes": ["Coordinates of k are in the reciprocal axes of the conventional cell."], "structure": {"cell": {"a": 7.012, "c": 18.074}, "sites": [["Cs", "6c", 0, 0, 0.3786], ["Cu", "3a", 0, 0, 0], ["Al", "9d", 0.5, 0, 0.5], ["F", "18h", 0.1251, 0.8749, 0.1733], ["F", "18h", 0.1541, 0.8459, 0.9305]], "relaxed_in": "r²SCAN", "starting_structure": "a calculated one from the Alexandria database"}, "values": {"band_gap_eV": 3.8, "gap_type": "direct", "valence_top_at": "Γ", "conduction_bottom_at": "Γ", "least_direct_gap_eV": 3.8, "band_gap_with_spin_orbit_eV": 3.76}, "ground_state": {"method": "r²SCAN", "program": "dft", "energy_above_hull_meV_per_atom": 36, "band_gap_eV": 1.83, "magnetic_order": "none"}, "notes_on_the_results": {"notes": ["The valence bands are as high at the zone-boundary point k = (0, 0.5, 1), to within 0.01 eV.", "The gap with spin–orbit coupling is HSE06's, less the 0.04 eV that the coupling takes from the gap in r²SCAN on this structure."]}, "run_times": {"this_property": ["HSE06 single point with band energies (18 atoms, 50 k-points, bands at 2 k-points): 31 s on 16 vCPUs (AMD EPYC).", "r²SCAN+SOC single point with band energies (18 atoms, 50 k-points, with a search for the band edges over many further k-points): 14 s on 16 vCPUs (Intel Xeon).", "Together these used 12 vCPU-minutes.", "Of these, the runs added for a study of the band edges with spin–orbit coupling (methods run: r²SCAN+SOC) used 3.7 vCPU-minutes.", "A calculation may also rest on runs that weren't added for it."]}}